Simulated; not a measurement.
{"formula": "Ba3TiSn2O9", "space_group": "P-3m1", "property": "phonon spectrum", "method": {"name": "harmonic phonons by finite displacements in r²SCAN", "program": "The DFT code for the forces and phonopy 4.13 for the interpolation, with our own scripts for the force constants and sums", "known_error": "In our tests of r²SCAN on insulators without moments, the highest optical frequency at Γ, without any longitudinal shift, was typically 1.3% from the measured one (91 crystals) and the entropy at 298 K 1.2% (62), with nine in ten within about 6 and 4%, but one soft polar mode was 30% too low."}, "notes": ["The force constants are from frozen waves at 4 distinct wavevectors, on a superlattice that is at least 11 Å across.", "The LO–TO splitting is from Born charges and ε∞ found by perturbation theory with r²SCAN.", "The optical frequencies at Γ are without the shift of the longitudinal modes.", "The sums over the modes are given whether or not the crystal survives to each temperature, and leave out anharmonicity and thermal expansion.", "An instability between the calculated wavevectors could be missed, as could a weak one to a uniform strain.", "The Debye temperature is that of a Debye spectrum with the same mean frequency, and can lie far from the usual one, which rests on the sound waves.", "The dispersion's lines are in the reciprocal axes of the conventional cell, and run from Γ up to the wave that doubles the primitive cell. A point with * is interpolated, which is least sure for the lowest branches, and can make a real mode imaginary. At ζ = 0 the longitudinal modes have their shift for that direction.", "The values leave out spin–orbit coupling.", "The remaining notes are on the crystal's structure and ground state.", "In a wide-gap oxide of Ti, V, Nb, Ta, Mo or W, the gap in r²SCAN is typically 0 to 15% below the measured edge of absorption, by our tests."], "structure": {"cell": {"a": 5.777, "c": 7.077}, "sites": [["Ba", "1a", 0, 0, 0], ["Ba", "2d", "1/3", "2/3", 0.3347], ["Ti", "1b", 0, 0, 0.5], ["Sn", "2d", "1/3", "2/3", 0.829], ["O", "3e", 0.5, 0, 0], ["O", "6i", 0.1626, 0.8374, 0.6613]], "relaxed_in": "r²SCAN", "starting_structure": "a calculated one from the Alexandria database"}, "values": {"has_imaginary_modes": false, "highest_frequency_cm-1": 756, "optical_frequencies_at_gamma_cm-1": [99, 110, 110, 112, 112, 113, 144, 144, 145, 166, 173, 173, 179, 179, 183, 231, 231, 251, 254, 261, 261, 262, 265, 265, 302, 305, 305, 346, 346, 381, 381, 417, 419, 456, 456, 485, 485, 551, 590, 590, 743, 750], "highest_longitudinal_frequency_at_gamma_cm-1": 752, "frequencies_at_zone_boundary_cm-1": {"A": [75, 75, 78, 78, 113, 115, 123, 123, 125, 128, 129, 129, 162, 162, 163, 173, 173, 184, 225, 248, 248, 250, 257, 257, 299, 299, 305, 305, 312, 320, 320, 375, 386, 386, 429, 447, 447, 460, 492, 492, 590, 590, 693, 732, 756], "M": [85, 95, 96, 97, 98, 101, 103, 114, 115, 156, 161, 163, 181, 184, 198, 201, 218, 223, 227, 243, 244, 254, 258, 279, 287, 297, 302, 312, 318, 325, 350, 371, 371, 426, 433, 455, 464, 465, 482, 545, 562, 590, 714, 728, 728], "L": [95, 98, 99, 100, 104, 104, 110, 112, 139, 140, 147, 178, 179, 186, 194, 208, 216, 216, 231, 235, 255, 272, 274, 276, 284, 286, 286, 289, 307, 342, 347, 352, 362, 432, 440, 458, 461, 474, 489, 553, 566, 589, 679, 734, 734]}, "dispersion_cm-1": {"(ζ, 0, 0)": {"ζ = 0": [0, 0, 0, 99, 110, 112, 112, 113, 113, 144, 145, 151, 166, 173, 176, 179, 179, 183, 231, 251, 254, 260, 261, 262, 265, 265, 302, 303, 305, 345, 346, 381, 381, 417, 419, 442, 456, 477, 485, 485, 551, 590, 699, 743, 750], "ζ = 1/4*": [58, 60, 96, 99, 103, 105, 108, 113, 115, 149, 149, 161, 164, 187, 189, 197, 199, 213, 223, 240, 244, 251, 259, 261, 278, 286, 304, 307, 309, 342, 349, 377, 377, 421, 424, 454, 457, 471, 484, 514, 555, 590, 705, 737, 741], "ζ = 1/2": [85, 95, 96, 97, 98, 101, 103, 114, 115, 156, 161, 163, 181, 184, 198, 201, 218, 223, 227, 243, 244, 254, 258, 279, 287, 297, 302, 312, 318, 325, 350, 371, 371, 426, 433, 455, 464, 465, 482, 545, 562, 590, 714, 728, 728]}, "(ζ, ζ, 0)": {"ζ = 0": [0, 0, 0, 99, 110, 112, 112, 113, 113, 144, 145, 151, 166, 173, 176, 179, 179, 183, 231, 251, 254, 260, 261, 262, 265, 265, 302, 303, 305, 345, 346, 381, 381, 417, 419, 442, 456, 477, 485, 485, 551, 590, 699, 743, 750], "ζ = 1/3*": [83, 94, 96, 96, 100, 100, 113, 113, 119, 154, 158, 158, 187, 188, 188, 218, 226, 226, 232, 239, 239, 272, 281, 281, 297, 297, 304, 313, 313, 335, 346, 352, 352, 426, 449, 449, 454, 478, 478, 559, 559, 585, 720, 720, 725], "ζ = 1/2": [85, 95, 96, 97, 98, 101, 103, 114, 115, 156, 161, 163, 181, 184, 198, 201, 218, 223, 227, 243, 244, 254, 258, 279, 287, 297, 302, 312, 318, 325, 350, 371, 371, 426, 433, 455, 464, 465, 482, 545, 562, 590, 714, 728, 728]}, "(0, 0, ζ)": {"ζ = 0": [0, 0, 0, 104, 110, 110, 112, 112, 113, 144, 144, 155, 166, 173, 173, 179, 179, 183, 231, 231, 251, 261, 261, 262, 265, 265, 297, 305, 305, 346, 346, 381, 381, 393, 419, 451, 456, 456, 485, 485, 590, 590, 687, 743, 752], "ζ = 1/4*": [44, 44, 76, 97, 97, 108, 119, 120, 120, 142, 146, 146, 150, 150, 152, 183, 183, 208, 225, 239, 239, 257, 261, 261, 274, 274, 306, 310, 310, 334, 334, 383, 384, 384, 425, 451, 451, 456, 489, 489, 590, 590, 690, 737, 754], "ζ = 1/2": [75, 75, 78, 78, 113, 115, 123, 123, 125, 128, 129, 129, 162, 162, 163, 173, 173, 184, 225, 248, 248, 250, 257, 257, 299, 299, 305, 305, 312, 320, 320, 375, 386, 386, 429, 447, 447, 460, 492, 492, 590, 590, 693, 732, 756]}}, "density_of_states": {"bin_width_cm-1": 40, "percent_of_modes": [0, 2, 17, 6, 10, 8, 10, 11, 5, 4, 3, 8, 2, 2, 4, 0, 0, 3, 4]}, "mean_frequency_cm-1": 301, "mean_frequency_by_element_cm-1": {"Ba": 114, "Ti": 292, "Sn": 218, "O": 382}, "debye_temperature_of_the_mean_frequency_K": 577, "widest_gap_cm-1": 89, "branch_groups": [{"branches": 42, "range_cm-1": [0, 590], "kinetic_energy_percent": {"O": 57, "Ba": 21, "Sn": 14}}, {"branches": 3, "range_cm-1": [679, 756], "kinetic_energy_percent": {"O": 96}}], "zero_point_energy_meV_per_atom": 55.9, "vibrational_free_energy_meV_per_atom": {"50 K": 56, "100 K": 54, "200 K": 43, "298 K": 23, "600 K": -74, "1000 K": -260}, "vibrational_entropy_J_per_K_mol_atoms": {"50 K": 1.4, "100 K": 5.9, "200 K": 15.2, "298 K": 22.7, "600 K": 38.3, "1000 K": 50.6}, "isochoric_heat_capacity_J_per_K_mol_atoms": {"50 K": 3.6, "100 K": 9.7, "200 K": 17.1, "298 K": 20.5, "600 K": 23.6, "1000 K": 24.4}, "isochoric_specific_heat_at_298_K_J_per_g_K": 0.365, "mean_on_site_force_constant_N_per_m": {"Ba": 121, "Ti": 277, "Sn": 402, "O": 164}, "rms_displacement_along_one_axis_at_298_K_Å": {"Ba": 0.072, "Ti": 0.061, "Sn": 0.05, "O": 0.081}, "rms_displacement_along_one_axis_at_0_K_Å": {"Ba": 0.034, "Ti": 0.038, "Sn": 0.028, "O": 0.058}, "rms_displacement_by_axis_at_298_K_Å": {"Ba": {"c": 0.072, "perpendicular to c": 0.072}, "Ti": {"c": 0.062, "perpendicular to c": 0.061}, "Sn": {"c": 0.049, "perpendicular to c": 0.05}, "O": {"c": 0.081, "perpendicular to c": 0.081}}}, "ground_state": {"method": "r²SCAN", "program": "dft", "energy_above_hull_meV_per_atom": 0, "magnetic_order": "none"}, "notes_on_the_results": {"notes": ["The zone's boundary is listed only where a wave doubles the cell. The softest mode there has 68% of its kinetic energy on Ba and 23% on Sn, and moves the atoms mostly perpendicular to c. Ba moves furthest."]}, "run_times": {"this_property": ["r²SCAN single point (15 atoms, 144 k-points): 16 s on 4 vCPUs (AMD EPYC).", "r²SCAN single point, 52 runs: from 10 s (15 atoms, 144 k-points) to 34 s (30 atoms, 72 k-points) on 16 vCPUs (AMD EPYC), summing to 18 min.", "r²SCAN DFPT permittivity and Born charges with their ground state (15 atoms, 4×4×4 k-mesh, further k-points of its own for the field's response): 13 s on 16 vCPUs (AMD EPYC).", "phonopy, phonon spectrum and thermal properties from given force constants (15 atoms): 5 s on 4 vCPUs (AMD EPYC).", "phonopy, phonon density of states from given force constants (15 atoms): 3 s on 4 vCPUs (AMD EPYC).", "phonopy, phonon dispersion from given force constants (15 atoms): 2 s on 4 vCPUs (AMD EPYC).", "Together these used 5.0 vCPU-hours."]}}